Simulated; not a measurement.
{"material": "amorphous B₀.₅Ti₀.₅O₁.₀₇N₀.₄₆ on 4H-SiC", "family": "amorphous insulators on GaN and silicon carbide", "design": {"channel": "4H-SiC", "host": "B", "guest": "Ti", "share": 0.5, "nitrogen": 0.3}, "what": "one cell of amorphous B₀.₅Ti₀.₅O₁.₀₇N₀.₄₆", "formula": "Ti24B24N22O51", "method": "Quenched from the melt with the learned potential PET-MAD, which also gave the vibrations, and relaxed with its cell in r²SCAN (our DFT code). The gap with vibrations is from one snapshot, so its difference from the gap at rest is noisy. A gap is at Γ. It passes over one filled level for every 20 anions, and up to as many empty ones that are spread over fewer than ten atoms. The optical permittivity is from r²SCAN in VASP.", "check_against_measurements": {"summary": "Barriers for holes were compared with 18 photoemission values from three groups, mostly of simple oxides on GaN. A change of insulator within one group's values was 0.63 eV off, against 1.03 eV for predicting no change, but among the metal oxides alone it was hardly better than predicting no change. Barriers for electrons failed the same check (1.6 eV off, no better than no change), and oxynitrides, the interface's own dipole and the other properties are unchecked.", "properties": {"barrier for holes": {"bar": "missed, with an error in a change of 0.63 eV, where 0.5 was allowed and predicting no change gives 1.03", "least_change_taken_as_resolved": "0.65 eV"}}, "failed": {"barrier for electrons": "an error in a change of 1.63 eV, against a bar of 0.50 and 1.60 for predicting no change"}}, "known_limit": "Against 12 measured cases on GaN and SiC, ten of this method's conduction edges were within about 0.8 eV, as often high as low. MgO's was about 3 eV too low, and that of an oxide of Al and Ti 1.5 eV too high. So a change in the barrier for electrons between insulators was no better than predicting none.", "caveats": ["By our own rule, a cell is partly crystallised if its cations' strongest Bragg peak is over half a perfect crystal's. Glassy ones have 0.15 to 0.4 of it, and some lie between.", "The hybrid's gaps of these glasses can miss those of real films by about 2 eV either way. Silica's is 9.9 eV against a measured 8.9 (Afanas'ev and Stesmans, 2000), and MgO's barriers on GaN are 2.3 eV for holes and 0.1 for electrons, against a measured 1.2 and 2.8 (Supardan and colleagues, 2019)."], "quench_ps": 15.3, "partly_crystallised": false, "density_g_cm3": 2.722, "optical_permittivity_zz": 3.893, "gap_ev": {"r2scan": 2.667, "hse06": 3.694, "dielectric_dependent_pbe0": 4.512, "dielectric_dependent_pbe0_with_vibrations": 4.404}, "cations": {"B": {"anions_around": 2.958, "median_bond_angstrom": 1.39}, "Ti": {"anions_around": 5.25, "median_bond_angstrom": 1.944}}, "largest_force_left_ev_angstrom": 0.05, "structure_from_learned_potential": {"lattice_angstrom": [[11.612, 0.0, 0.0], [0.0, 11.612, 0.0], [0.0, 0.0, 11.612]], "sites_fractional": [["N", 0.6945, 0.2685, 0.8431], ["O", 0.8846, 0.0165, 0.3137], ["N", 0.514, 0.1347, 0.9588], ["O", 0.3615, 0.5149, 0.9163], ["N", 0.5744, 0.6502, 0.9683], ["O", 0.4806, 0.5222, 0.1221], ["O", 0.7164, 0.4916, 0.1595], ["Ti", 0.2461, 0.2734, 0.0439], ["Ti", 0.4465, 0.8486, 0.543], ["O", 0.8803, 0.6016, 0.028], ["O", 0.2342, 0.9489, 0.0239], ["N", 0.8647, 0.1791, 0.7902], ["O", 0.2267, 0.3942, 0.7022], ["N", 0.513, 0.2868, 0.7493], ["B", 0.5765, 0.9797, 0.3622], ["N", 0.3422, 0.3085, 0.8969], ["Ti", 0.9603, 0.0847, 0.6933], ["B", 0.4128, 0.4095, 0.9154], ["Ti", 0.8841, 0.5395, 0.1917], ["Ti", 0.8328, 0.3458, 0.794], ["O", 0.7571, 0.9451, 0.6858], ["Ti", 0.4605, 0.5209, 0.2784], ["Ti", 0.6293, 0.506, 0.0137], ["B", 0.2112, 0.0625, 0.0049], ["Ti", 0.8185, 0.1204, 0.4135], ["Ti", 0.1823, 0.2617, 0.796], ["B", 0.9373, 0.6976, 0.7453], ["O", 0.2762, 0.6206, 0.1201], ["O", 0.7886, 0.8201, 0.0124], ["B", 0.7052, 0.479, 0.281], ["B", 0.4681, 0.6058, 0.6532], ["B", 0.0238, 0.8851, 0.7641], ["O", 0.5368, 0.2459, 0.3398], ["O", 0.9802, 0.6189, 0.6669], ["Ti", 0.4065, 0.6298, 0.017], ["Ti", 0.6753, 0.6561, 0.8151], ["B", 0.1526, 0.1155, 0.215], ["O", 0.2813, 0.7265, 0.9264], ["O", 0.7752, 0.3709, 0.6471], ["N", 0.3211, 0.1887, 0.6872], ["Ti", 0.3957, 0.3405, 0.6406], ["N", 0.9412, 0.447, 0.8864], ["B", 0.7552, 0.1556, 0.8472], ["N", 0.7434, 0.5122, 0.8903], ["O", 0.3448, 0.9148, 0.6445], ["B", 0.9722, 0.9907, 0.2412], ["O", 0.637, 0.8155, 0.8488], ["O", 0.1158, 0.5269, 0.973], ["N", 0.938, 0.6911, 0.2305], ["Ti", 0.8352, 0.3652, 0.4569], ["B", 0.2784, 0.1758, 0.5713], ["O", 0.0007, 0.4521, 0.1587], ["B", 0.0506, 0.6966, 0.2853], ["B", 0.8596, 0.5266, 0.9361], ["N", 0.7134, 0.0505, 0.8953], ["O", 0.5753, 0.909, 0.6027], ["O", 0.1211, 0.5389, 0.5408], ["O", 0.5257, 0.3228, 0.5346], ["Ti", 0.2079, 0.9405, 0.577], ["O", 0.2758, 0.8314, 0.2479], ["O", 0.2161, 0.1809, 0.2902], ["B", 0.2079, 0.8221, 0.3451], ["Ti", 0.1369, 0.6767, 0.9062], ["O", 0.889, 0.094, 0.5525], ["O", 0.9672, 0.4074, 0.5345], ["N", 0.648, 0.0664, 0.3408], ["O", 0.5689, 0.1494, 0.1616], ["B", 0.607, 0.0468, 0.958], ["B", 0.6553, 0.9856, 0.6447], ["O", 0.1806, 0.5927, 0.7248], ["N", 0.0894, 0.7533, 0.0348], ["O", 0.1201, 0.3891, 0.402], ["O", 0.6324, 0.1009, 0.644], ["O", 0.5813, 0.9517, 0.0243], ["Ti", 0.9301, 0.7765, 0.0912], ["O", 0.6084, 0.7798, 0.1914], ["O", 0.4373, 0.6684, 0.3261], ["B", 0.5829, 0.1557, 0.277], ["O", 0.4435, 0.6987, 0.5836], ["Ti", 0.2465, 0.3195, 0.3523], ["N", 0.3839, 0.5125, 0.6658], ["O", 0.0795, 0.0372, 0.2616], ["Ti", 0.2457, 0.806, 0.0809], ["O", 0.2227, 0.0857, 0.5238], ["O", 0.0355, 0.7639, 0.7948], ["O", 0.2202, 0.3818, 0.1634], ["Ti", 0.6303, 0.806, 0.0349], ["N", 0.8122, 0.4764, 0.3399], ["Ti", 0.1507, 0.5212, 0.148], ["O", 0.0756, 0.1899, 0.7044], ["N", 0.8259, 0.7227, 0.7784], ["B", 0.0555, 0.4286, 0.9285], ["N", 0.5353, 0.3942, 0.9345], ["Ti", 0.7766, 0.89, 0.8339], ["O", 0.9558, 0.9176, 0.1504], ["O", 0.9418, 0.9464, 0.8228], ["N", 0.7032, 0.2522, 0.4751], ["O", 0.3905, 0.2304, 0.1049], ["N", 0.4935, 0.9018, 0.3797], ["O", 0.2459, 0.1166, 0.9023], ["O", 0.6, 0.4755, 0.3322], ["O", 0.3028, 0.2717, 0.5028], ["B", 0.5874, 0.2761, 0.4421], ["B", 0.4884, 0.1749, 0.0758], ["Ti", 0.4633, 0.7976, 0.2494], ["B", 0.0674, 0.4448, 0.491], ["O", 0.3581, 0.4289, 0.3417], ["B", 0.5801, 0.3129, 0.8538], ["O", 0.4162, 0.7871, 0.0868], ["N", 0.0791, 0.9375, 0.6717], ["Ti", 0.4043, 0.1742, 0.8358], ["O", 0.0921, 0.796, 0.3355], ["O", 0.2529, 0.8437, 0.4522], ["O", 0.8955, 0.2467, 0.3703], ["Ti", 0.652, 0.2585, 0.6441], ["B", 0.09, 0.5853, 0.6439], ["O", 0.5731, 0.6013, 0.7072], ["N", 0.1169, 0.3225, 0.9268], ["B", 0.267, 0.5064, 0.6996], ["N", 0.1679, 0.1358, 0.0929], ["O", 0.1226, 0.6033, 0.2819]]}, "structure_after_r2scan": {"lattice_angstrom": [[11.629, -0.008, -0.042], [-0.008, 11.79, 0.046], [-0.042, 0.046, 11.269]], "sites_fractional": [["N", 0.6958, 0.2641, 0.8496], ["O", 0.8823, 0.0117, 0.3172], ["N", 0.5117, 0.1258, 0.9551], ["O", 0.3654, 0.5131, 0.9162], ["N", 0.5743, 0.6478, 0.9658], ["O", 0.4819, 0.5262, 0.1272], ["O", 0.7208, 0.4977, 0.1633], ["Ti", 0.2451, 0.2673, 0.0471], ["Ti", 0.4344, 0.8529, 0.5464], ["O", 0.8839, 0.6042, 0.0282], ["O", 0.2349, 0.9503, 0.0145], ["N", 0.8693, 0.1753, 0.8056], ["O", 0.2292, 0.3962, 0.6976], ["N", 0.5144, 0.2903, 0.7498], ["B", 0.5731, 0.9782, 0.3665], ["N", 0.3426, 0.3091, 0.9005], ["Ti", 0.9647, 0.0888, 0.6987], ["B", 0.4148, 0.4084, 0.9199], ["Ti", 0.8899, 0.5404, 0.1951], ["Ti", 0.839, 0.3359, 0.8025], ["O", 0.7495, 0.9441, 0.6792], ["Ti", 0.4653, 0.525, 0.2873], ["Ti", 0.6308, 0.5069, 0.015], ["B", 0.2078, 0.0621, 0.0007], ["Ti", 0.817, 0.1189, 0.4141], ["Ti", 0.1839, 0.2682, 0.7944], ["B", 0.9368, 0.6987, 0.7403], ["O", 0.2763, 0.621, 0.1193], ["O", 0.7856, 0.8179, 0.0153], ["B", 0.7105, 0.4811, 0.2876], ["B", 0.4661, 0.6082, 0.6511], ["B", 0.0195, 0.8871, 0.7642], ["O", 0.54, 0.2469, 0.3328], ["O", 0.9796, 0.6164, 0.6657], ["Ti", 0.4068, 0.629, 0.0166], ["Ti", 0.6762, 0.6553, 0.811], ["B", 0.1475, 0.1137, 0.2157], ["O", 0.2807, 0.7254, 0.9194], ["O", 0.7838, 0.3599, 0.6498], ["N", 0.322, 0.1931, 0.6837], ["Ti", 0.4004, 0.3446, 0.6343], ["N", 0.9401, 0.4457, 0.8907], ["B", 0.7558, 0.1521, 0.8534], ["N", 0.7434, 0.5149, 0.8911], ["O", 0.3353, 0.9221, 0.6518], ["B", 0.9716, 0.9876, 0.2454], ["O", 0.6367, 0.812, 0.8451], ["O", 0.1182, 0.5278, 0.9714], ["N", 0.9399, 0.6929, 0.2331], ["Ti", 0.8419, 0.3579, 0.4603], ["B", 0.2785, 0.1806, 0.5655], ["O", 0.0042, 0.4533, 0.1583], ["B", 0.0526, 0.6981, 0.2892], ["B", 0.8602, 0.528, 0.9366], ["N", 0.7108, 0.0457, 0.8944], ["O", 0.5612, 0.919, 0.6065], ["O", 0.1165, 0.5395, 0.5317], ["O", 0.5291, 0.3278, 0.5299], ["Ti", 0.2036, 0.9506, 0.5767], ["O", 0.2745, 0.8299, 0.2449], ["O", 0.2122, 0.1838, 0.2867], ["B", 0.2101, 0.8235, 0.3463], ["Ti", 0.1371, 0.676, 0.8999], ["O", 0.8857, 0.0992, 0.5582], ["O", 0.9773, 0.3943, 0.5392], ["N", 0.6439, 0.0651, 0.3483], ["O", 0.5693, 0.1384, 0.1599], ["B", 0.6039, 0.0399, 0.9561], ["B", 0.6474, 0.9895, 0.6435], ["O", 0.1811, 0.5906, 0.7198], ["N", 0.0914, 0.7536, 0.0307], ["O", 0.1204, 0.3911, 0.3914], ["O", 0.6305, 0.1044, 0.6444], ["O", 0.577, 0.9452, 0.0223], ["Ti", 0.9307, 0.7775, 0.0903], ["O", 0.6074, 0.7723, 0.1946], ["O", 0.4364, 0.6692, 0.3348], ["B", 0.5828, 0.152, 0.2779], ["O", 0.4345, 0.7064, 0.5927], ["Ti", 0.2469, 0.3234, 0.3416], ["N", 0.3849, 0.5137, 0.6593], ["O", 0.0773, 0.0371, 0.2693], ["Ti", 0.2465, 0.8088, 0.073], ["O", 0.2205, 0.0921, 0.519], ["O", 0.0353, 0.7671, 0.7855], ["O", 0.2265, 0.383, 0.1634], ["Ti", 0.6278, 0.8019, 0.0332], ["N", 0.8194, 0.4727, 0.3451], ["Ti", 0.1546, 0.5221, 0.1492], ["O", 0.0758, 0.195, 0.7028], ["N", 0.8262, 0.7233, 0.7752], ["B", 0.0559, 0.4297, 0.9313], ["N", 0.537, 0.3912, 0.9411], ["Ti", 0.773, 0.8913, 0.8309], ["O", 0.9592, 0.915, 0.1522], ["O", 0.937, 0.9433, 0.8256], ["N", 0.7048, 0.2551, 0.4731], ["O", 0.3876, 0.2159, 0.1076], ["N", 0.4896, 0.9008, 0.3799], ["O", 0.2437, 0.1235, 0.8998], ["O", 0.6066, 0.48, 0.3413], ["O", 0.3047, 0.2751, 0.4961], ["B", 0.5905, 0.2804, 0.4366], ["B", 0.4856, 0.1639, 0.0751], ["Ti", 0.4635, 0.794, 0.2502], ["B", 0.0695, 0.4411, 0.4868], ["O", 0.3623, 0.4312, 0.345], ["B", 0.5825, 0.313, 0.8578], ["O", 0.4163, 0.7851, 0.082], ["N", 0.0749, 0.9476, 0.6742], ["Ti", 0.4033, 0.1773, 0.8349], ["O", 0.0953, 0.7939, 0.3432], ["O", 0.2577, 0.8511, 0.4546], ["O", 0.8953, 0.2416, 0.3665], ["Ti", 0.6523, 0.2579, 0.6447], ["B", 0.0884, 0.5838, 0.6387], ["O", 0.5748, 0.6015, 0.6991], ["N", 0.117, 0.3254, 0.9288], ["B", 0.2681, 0.5068, 0.6936], ["N", 0.16, 0.1304, 0.09], ["O", 0.1226, 0.6052, 0.2835]]}, "run_times": ["r²SCAN and HSE06 on the channel's crystal in our DFT code (8 atoms): 8 s on 16 vCPUs (Intel Xeon).", "melt, quench and vibrations of the glass with PET-MAD, 6 runs (121 atoms): 1,497 to 3,290 s each on 4 vCPUs (AMD EPYC, Intel Xeon).", "r²SCAN relaxation of the glass in our DFT code, 6 runs (121 atoms): 333 to 640 s each on 16 vCPUs (AMD EPYC, Intel Xeon).", "levels of the glass in our DFT code, once with HSE06 and twice with dielectric-dependent PBE0, 6 runs (121 atoms): 340 to 1,457 s each on 16 vCPUs (AMD EPYC, Intel Xeon).", "melt and quench of the insulator on the channel with PET-MAD, 10 runs (294 atoms): 616 to 1,744 s each on 16 vCPUs (AMD EPYC, Intel Xeon).", "r²SCAN relaxation of the stack in our DFT code, 10 runs (390 atoms): 265 to 1,107 s each on 16 vCPUs (Intel Xeon)."]}